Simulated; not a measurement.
{"formula": "Zr3Ir2PdZn3", "space_group": "P-62m", "property": "electric field gradients and quadrupole couplings", "method": {"name": "r²SCAN", "program": "our DFT code", "known_error": "These runs use's own PAW data, which differ from the ground state's."}, "notes": ["The gradients are for atoms at rest. Vzz is the tensor's principal value of largest size. A coupling is the size of eQVzz/h, for the isotope's tabulated quadrupole moment Q (Stone, IAEA, INDC(NDS)-0833, 2021).", "Spin–orbit coupling is left out, which can move the gradients at and beside Ir. In our tests it moved some heavy elements' by next to nothing, and Bi's in Bi₂Se₃ by over half."], "caution": "Some of these results are doubtful; see the notes after them.", "structure": {"cell": {"a": 7.204, "c": 3.417}, "sites": [["Zr", "3f", 0.4074, 0, 0], ["Ir", "2d", "1/3", "2/3", 0.5], ["Pd", "1a", 0, 0, 0], ["Zn", "3g", 0.7352, 0, 0.5]], "relaxed_in": "r²SCAN", "starting_structure": "a calculated one from the Open Quantum Materials Database"}, "values": {"sites": {"Zr": {"Vzz_1e21_V_per_m2": 6.22, "asymmetry": 0.34, "isotope": "91Zr", "quadrupole_coupling_size_MHz": 26.5, "highest_NQR_line_MHz": 7.77}, "Ir": {"Vzz_1e21_V_per_m2": 32.4, "asymmetry": 0.0, "Vzz_axis": "along c", "isotope": "191Ir", "quadrupole_coupling_size_MHz": 639, "highest_NQR_line_MHz": 319}, "Pd": {"Vzz_1e21_V_per_m2": 2.59, "asymmetry": 0.0, "isotope": "105Pd", "quadrupole_coupling_size_MHz": 41.3, "highest_NQR_line_MHz": 12.4}, "Zn": {"Vzz_1e21_V_per_m2": 2.08, "asymmetry": 0.6, "isotope": "67Zn", "quadrupole_coupling_size_MHz": 6.14, "highest_NQR_line_MHz": 1.74}}}, "ground_state": {"method": "r²SCAN", "program": "our DFT code", "energy_above_hull_meV_per_atom": 11, "magnetic_order": "none"}, "notes_on_the_results": {"notes": ["By Löwdin's projections in our DFT code, Ir's d orbitals hold 8.15 electrons, and dxy + dx²−y² − (dxz + dyz)/2 − dz² is +0.04, with z along the axis of Vzz. These counts move charge from anions to cations, so they compare only between sites with like neighbours, and to about 0.03 electron. A positive imbalance makes Vzz more positive, but uneven p orbitals, which aren't counted, often outweigh it.", "The gradient at Pd is what is left of large parts that cancel. In our repeats of gradients over 0.3 × 10²¹ V/m² that passed our other checks, our DFT code's and VASP's sizes differed by over a quarter at 3 of 36 sites of Pd.", "The gradient at Ir is less sure than the known error says.", "At Zr, Pd and Zn, a coarser mesh of k-points may change the gradient by up to a quarter, or by 0.04 × 10²¹ V/m² where it is small."]}, "run_times": {"this_property": ["Our DFT code, r²SCAN single point with electric field gradients (9 atoms, 3,456 k-points): 1.8 min on 4 vCPUs (Intel Xeon).", "Our DFT code, r²SCAN single point with electric field gradients on a coarser k-mesh as a check (9 atoms, 1,539 k-points): 83 s on 4 vCPUs (Intel Xeon).", "Our DFT code, r²SCAN single point (9 atoms, 735 k-points): 32 s on 4 vCPUs (AMD EPYC).", "Together these used 15 vCPU-minutes."]}}